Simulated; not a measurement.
{"formula": "Ta2RuPt6", "space_group": "C2/m", "property": "orbital make-up of the electronic states", "method": {"name": "r²SCAN, with Löwdin's projections of the states", "program": "our DFT code", "known_error": "In our tests on 61 crystals, our DFT code and VASP agreed within 0.05 eV on a centre and 1 point on a share nine times in ten, but another choice of orbitals often changes a share by 10 to 60% of itself, and typically moves a centre by 0.1 eV, or by 0.3 for an early metal's d and 0.7 for a metal's p."}, "notes": ["Our DFT code projects the states on free atoms' orbitals, made orthogonal by Löwdin's method, and our own script averages over energy, so counts and shares are approximate.", "A shell's centre is the mean energy of the middle 80% of its filled states, over all its element's atoms, and its marks are the means around their 10% and 90% points. Its count includes its share of the bonds, so a formally empty shell has one too.", "Energies are from the Fermi level, and states are counted down to −12 eV, or −17 for Ta 5d. A shell may have gaps between its marks, so its centre is a mean and needn't be a level. Weight in a distant band can pull a mark far out, and the centre too.", "Densities of states are of both spins, and are converged to about 5%, except beside narrow peaks and in dips. Those at the Fermi level are averaged over about 0.1 eV, so beside a steep edge they take in its tail.", "The rest of the states lies in shells that aren't named, such as most elements' outer s, or in no orbital, as between the atoms. Most metals' empty p shells aren't projected on, so their neighbours' counts and shares take in part of that weight.", "These states are calculated without spin–orbit coupling, which would split Pt 5d and Ta 5d."], "values": {"filled_shells": {"Ta 5d": {"electrons_per_atom": 3.8, "centre_eV": -3.62, "lower_mark_eV": -6.4, "upper_mark_eV": -0.7}, "Ru 4d": {"electrons_per_atom": 7.3, "centre_eV": -2.79, "lower_mark_eV": -5.9, "upper_mark_eV": -0.6}, "Pt 5d": {"electrons_per_atom": 8.9, "centre_eV": -3.84, "lower_mark_eV": -6.2, "upper_mark_eV": -1.3}}, "states_at_the_fermi_level_per_eV_per_atom": 0.56, "mean_states_per_eV_per_atom_in_ranges_from_the_fermi_level": {"−1.5 to 0 eV": 0.79, "−0.3 to 0 eV": 0.7, "0 to 0.3 eV": 0.48, "0 to 1.5 eV": 0.56}, "shares_at_the_fermi_level_percent": {"Pt 5d": 49, "Ru 4d": 19, "Ta 5d": 18, "the rest": 14}, "states_at_the_fermi_level_per_eV_per_atom_of_its_element": {"Ta 5d": 0.44, "Ru 4d": 0.94, "Pt 5d": 0.41}}, "structure": {"cell": {"a": 12.034, "b": 3.886, "c": 6.279, "beta": 108.78}, "sites": [["Ta", "4i", 0.4421, 0, 0.6824], ["Ru", "2a", 0, 0, 0], ["Pt", "4i", 0.1027, 0, 0.6668], ["Pt", "4i", 0.2176, 0, 0.3374], ["Pt", "4i", 0.3359, 0, 0.9938]], "relaxed_in": "r²SCAN", "starting_structure": "a calculated one from the Alexandria database"}, "ground_state": {"method": "r²SCAN", "program": "our DFT code", "energy_above_hull_meV_per_atom": 70, "magnetic_order": "none"}, "notes_on_the_results": {"notes": ["Within 1.5 eV of the Fermi level the density of states, per eV and atom and averaged over about 0.1 eV, is highest (1.01) at the lower end of that range. Within 1.5 eV of the Fermi level it is lowest (0.37) at +0.55 eV."]}, "run_times": {"this_property": ["Our DFT code, r²SCAN single point with density of states (9 atoms, 600 k-points, 3,564-point k-mesh for the density of states): 51 s on 16 vCPUs (AMD EPYC)."]}}